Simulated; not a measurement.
{"series": "Capture at the levels of Si_Hf–Sn_Hf in monoclinic HfO₂", "what_changes": "the charge", "about": "These values are gathered from the members' own records, and the series may have further members that aren't given here. A pair of members is compared in the methods that have both. The methods disagree on it if two put it in opposite orders, each by more than any stated margin, and it's otherwise too close to tell if one is within that margin. Signs are counted likewise. A percentage is null where the mean size is within the margin. Agreement between methods doesn't show that they're right.", "quantities": [{"quantity": "the level above the valence band, in eV", "methods_and_checks": ["DFT, in supercells of 120 to 224 sites, with the screened hybrid HSE06, r²SCAN with 1/ε∞ of exact exchange (DD-r²SCAN), the middle-range hybrid HISS and plain r²SCAN. Each has its own band edges and its own curves, along the line between the two charges' minima. A small v is a vacancy. HSE06's levels passed their lab check, missing 55 measured ones, mostly in Si, Ge and GaN, by 0.13 eV on average (10% of the gap), while HISS's and r²SCAN's failed it. HSE06's differences within a host missed by 0.14 eV, nearly their own mean size, its only three in oxides were about 0.4 eV too shallow, and no gate oxide or silicon nitride was checked."], "members": [{"member": "(+1/0)", "HSE06": 0.8, "DD-r²SCAN": 1.24, "HISS": 1.22, "r²SCAN": 0.17}, {"member": "(-1/-2)", "note": "-1 is never the stable charge.", "HSE06": 3.96, "DD-r²SCAN": 4.51, "HISS": 4.65, "r²SCAN": 3.26}, {"member": "(-2/-3)", "note": "-3 is never the stable charge. Its own record has further notes. It's outside the gap in r²SCAN.", "HSE06": 5.54, "DD-r²SCAN": 5.97, "HISS": 6.23, "r²SCAN": 4.64}], "agreement": {"margin": 0.03, "all methods": {"on_each_member's_sign": {"disagree": 0}, "on_each_pair's_order": {"disagree": 0}}, "DD-r²SCAN against HSE06": {"on_each_member's_sign": {"disagree": 0}, "on_each_pair's_order": {"disagree": 0}, "mean_difference": 0.473, "mean_absolute_difference_as_percent_of_the_mean_size": 13.8, "mean_absolute_difference_in_changes_between_members_as_percent_of_their_mean_size": 2.5}, "HISS against HSE06": {"on_each_member's_sign": {"disagree": 0}, "on_each_pair's_order": {"disagree": 0}, "mean_difference": 0.6, "mean_absolute_difference_as_percent_of_the_mean_size": 17.5, "mean_absolute_difference_in_changes_between_members_as_percent_of_their_mean_size": 5.7}, "r²SCAN against HSE06": {"on_each_member's_sign": {"disagree": 0}, "on_each_pair's_order": {"disagree": 0}, "mean_difference": -0.743, "mean_absolute_difference_as_percent_of_the_mean_size": 21.7, "mean_absolute_difference_in_changes_between_members_as_percent_of_their_mean_size": 5.7}}}, {"quantity": "the mean of the two charges' relaxation energies, in eV", "methods_and_checks": ["DFT, in supercells of 120 to 224 sites, with the screened hybrid HSE06, r²SCAN with 1/ε∞ of exact exchange (DD-r²SCAN), the middle-range hybrid HISS and plain r²SCAN. Each has its own band edges and its own curves, along the line between the two charges' minima. A small v is a vacancy. These missed their lab check: 20 in HSE06, mostly in GaN, were too large by 0.17 eV on average (53% of their mean), as an offset and not a factor, though changes within a host were good to 28%."], "members": [{"member": "(+1/0)", "note": "HSE06's, DD-r²SCAN's and r²SCAN's rest on an extended curve.", "HSE06": 1.47, "HISS": 1.55}, {"member": "(-1/-2)", "note": "-1 is never the stable charge.", "HSE06": 1.19, "DD-r²SCAN": 1.25, "HISS": 1.32, "r²SCAN": 1.1}, {"member": "(-2/-3)", "note": "-3 is never the stable charge. Its own record has further notes. HSE06's, DD-r²SCAN's, HISS's and r²SCAN's rest on an extended curve.", "HSE06": 2.15, "DD-r²SCAN": 2.4, "HISS": 2.54}]}, {"quantity": "the classical barrier to capturing an electron, in eV, where the level is in the gap and the curves give one under 2.5", "methods_and_checks": ["DFT, in supercells of 120 to 224 sites, with the screened hybrid HSE06, r²SCAN with 1/ε∞ of exact exchange (DD-r²SCAN), the middle-range hybrid HISS and plain r²SCAN. Each has its own band edges and its own curves, along the line between the two charges' minima. A small v is a vacancy. These missed their lab check: half of 16 in HSE06 were 0.12 to 2.3 eV where the measured activation energy is under 0.09, so a high one doesn't show that the real capture is slow."], "members": [{"member": "(+1/0)"}, {"member": "(-1/-2)", "note": "-1 is never the stable charge.", "HSE06": 0.08, "HISS": 0.08, "r²SCAN": 0.02}, {"member": "(-2/-3)", "note": "-3 is never the stable charge. Its own record has further notes. DD-r²SCAN's rests on an extended curve."}]}, {"quantity": "the classical barrier to capturing a hole, in eV, where the level is in the gap and the curves give one under 2.5", "methods_and_checks": ["DFT, in supercells of 120 to 224 sites, with the screened hybrid HSE06, r²SCAN with 1/ε∞ of exact exchange (DD-r²SCAN), the middle-range hybrid HISS and plain r²SCAN. Each has its own band edges and its own curves, along the line between the two charges' minima. A small v is a vacancy. These missed their lab check: half of 16 in HSE06 were 0.12 to 2.3 eV where the measured activation energy is under 0.09, so a high one doesn't show that the real capture is slow."], "members": [{"member": "(+1/0)", "note": "HSE06's, DD-r²SCAN's and r²SCAN's rest on an extended curve.", "HSE06": 0.05, "DD-r²SCAN": 0.0, "HISS": 0.01}, {"member": "(-1/-2)", "note": "-1 is never the stable charge."}, {"member": "(-2/-3)", "note": "-3 is never the stable charge. Its own record has further notes. HSE06's is not found, as the level stops moving."}]}]}